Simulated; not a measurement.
{"formula": "Na2MnPa2Se6", "space_group": "C2/m", "property": "Bader charges", "method": {"name": "r²SCAN+rVV10, with Bader's analysis of the density", "program": "our DFT code", "known_error": "In our tests on over 100 crystals, our DFT code's and VASP's mean charges of an element differed by 0.01 e in the median, and by about 0.3 e at most, in perchlorates, where our DFT code's match a calculation with all the electrons."}, "notes": ["A Bader charge is not an oxidation state: in a salt it's usually smaller, and in an alloy it also counts how the atoms share the space.", "Our own script averages the atoms' charges, and gives any maximum of the density on a bond between two like atoms of a non-metal or metalloid to those atoms.", "The values leave out spin–orbit coupling.", "The remaining notes are on the crystal's structure and ground state.", "Few compounds of Pa have been made, so a missing competing phase is likelier than usual.", "A partly filled 5f shell has several states in r²SCAN, and a calculation can end in one that is up to 0.1 eV per atom above the lowest, with another gap and another ranking of the magnetic orders.", "r²SCAN puts the filled 5f levels of protactinium too high and the empty ones too low, so the real gap may be much wider than r²SCAN's.", "With spin–orbit coupling a gap in r²SCAN+rVV10 is usually too narrow, so it needn't be nearer the real one than the gap without.", "r²SCAN+rVV10 can choose the wrong magnetic order, or give one to a crystal that really has none."], "caution": "The crystal's structure or ground state is in some doubt; see the notes after the results.", "values": {"mean_charges_e": {"Na": 0.86, "Mn": 1.2, "Pa": 2.1, "Se": -1.19}, "mean_basin_volumes_Å3": {"Na": 9.6, "Mn": 13.4, "Pa": 21.2, "Se": 37.0}}, "structure": {"cell": {"a": 7.072, "b": 12.284, "c": 7.259, "beta": 108.75}, "sites": [["Na", "4g", 0, 0.1676, 0], ["Mn", "2c", 0, 0, 0.5], ["Pa", "4h", 0, 0.3343, 0.5], ["Se", "4i", 0.2432, 0, 0.2735], ["Se", "8j", 0.24, 0.1645, 0.7302]], "relaxed_in": "r²SCAN+rVV10", "starting_structure": "a calculated one from the Alexandria database"}, "ground_state": {"method": "r²SCAN+rVV10", "program": "our DFT code", "energy_above_hull_meV_per_atom": 54, "magnetic_order": "antiferromagnetic"}, "notes_on_the_results": {"notes": ["The remaining notes are on the crystal's structure and ground state.", "The ground state's moments on protactinium are the spins alone, without the orbital moments that spin–orbit coupling brings. The real moments on protactinium, and their order, may be quite different, or they may vanish.", "The ground state's band edges weren't searched for again with spin–orbit coupling, so its gap with that may be too wide."]}, "run_times": {"this_property": ["Our DFT code, r²SCAN+rVV10 single point with Bader charges (22 atoms, 90 k-points, spin-polarised): 3.2 min on 16 vCPUs (Intel Xeon)."]}}